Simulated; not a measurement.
{"formula": "CsRb5Bi2", "space_group": "P3m1", "property": "spin–orbit splittings at the band edges", "method": {"name": "r²SCAN with spin–orbit coupling", "program": "dft", "known_error": "In our tests on 11 semiconductors with no atom heavier than tellurium, r²SCAN's split-off energies were typically 5% under the measured ones (in Carrier and Wei, arXiv:cond-mat/0403409), while its gaps are usually too narrow, and its spin splittings have had only one test against measurement (Sakano et al., arXiv:1205.3005)."}, "notes": ["The bands, and so the gap, were made self-consistent with spin–orbit coupling, with no atom moved.", "The remaining notes are on the crystal's structure and ground state.", "Without spin–orbit coupling, the gap in r²SCAN+rVV10 of a compound of Pb, Bi or Po can be far wider than the real one, as it is in PbTe and Bi₂Te₃.", "With spin–orbit coupling a gap in r²SCAN+rVV10 is usually too narrow, so it needn't be nearer the real one than the gap without."], "structure": {"cell": {"a": 6.426, "c": 11.464}, "sites": [["Cs", "1a", 0, 0, 0], ["Rb", "1a", 0, 0, 0.3317], ["Rb", "1b", "1/3", "2/3", 0.4962], ["Rb", "1b", "1/3", "2/3", 0.8303], ["Rb", "1c", "2/3", "1/3", 0.1688], ["Rb", "1c", "2/3", "1/3", 0.6545], ["Bi", "1a", 0, 0, 0.6601], ["Bi", "1b", "1/3", "2/3", 0.1675]], "relaxed_in": "r²SCAN+rVV10", "starting_structure": "a calculated one from the Open Quantum Materials Database"}, "values": {"r²SCAN_gap_without_the_coupling_eV": 0.21, "r²SCAN_gap_with_the_coupling_eV": 0.0}, "ground_state": {"method": "r²SCAN+rVV10", "program": "dft", "energy_above_hull_meV_per_atom": 19, "magnetic_order": "none"}, "notes_on_the_results": {"notes": ["With the coupling any gap is under 0.05 eV in this functional, so there are no band edges to tell of.", "The remaining notes are on the crystal's structure and ground state.", "Spin–orbit coupling takes the ground state's density of states at the Fermi level from 0.00 to 0.77 per eV per atom."]}, "run_times": {"this_property": ["r²SCAN single point, 2 runs (8 atoms): 9 s (36 k-points) and 22 s (144 k-points) on 4 vCPUs (Intel Xeon).", "r²SCAN single point with band energies (8 atoms, 75 k-points, bands at 68 k-points): 9 s on 16 vCPUs (AMD EPYC).", "r²SCAN single point with band energies (8 atoms, 75 k-points, bands at 35 k-points): 25 s on 4 vCPUs (Intel Xeon).", "r²SCAN+SOC single point with band energies (8 atoms, 75 k-points, with a search for the band edges over many further k-points): 50 s on 16 vCPUs (Intel Xeon).", "Together these used 19 vCPU-minutes."]}}